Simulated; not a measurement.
{"formula": "Hf3Zn3N", "space_group": "Fd-3m", "property": "phonon spectrum", "method": {"name": "harmonic phonons by finite displacements in r²SCAN", "program": "The DFT code for the forces and phonopy 4.13 for the interpolation, with our own scripts for the force constants and sums", "known_error": "In our tests on crystals that r²SCAN makes metals without moments, the entropy at 298 K was typically 2% from the measured one and at worst 13% too low (13 crystals), the highest optical frequency at Γ, without any longitudinal shift, typically 4% and at worst 14% (14), and the zone's boundary wasn't tested."}, "notes": ["The force constants are from frozen waves at 3 distinct wavevectors, on a superlattice that is at least 16 Å across.", "The electrons are smeared by 0.15 eV, which weakens any anomaly that comes from the Fermi surface.", "The sums over the modes are given whether or not the crystal survives to each temperature, and leave out anharmonicity, thermal expansion and the electrons' part.", "The k-points can move a metal's low modes far: in our tests a denser mesh raised one by half in one metal, and made a large imaginary one real in another.", "An instability that the Fermi surface causes between the calculated wavevectors could be missed, as could a weak one to a uniform strain.", "The Debye temperature is that of a Debye spectrum with the same mean frequency, and can lie far from the usual one, which rests on the sound waves.", "The dispersion's lines are in the reciprocal axes of the conventional cell, and run from Γ up to the wave that doubles the primitive cell. A point with * is interpolated, which is least sure for the lowest branches, and can make a real mode imaginary.", "The values leave out spin–orbit coupling."], "structure": {"origin_choice": 2, "cell": {"a": 11.941}, "sites": [["Hf", "48f", 0.4385, 0.125, 0.125], ["Zn", "16c", 0, 0, 0], ["Zn", "32e", 0.2065, 0.2065, 0.2065], ["N", "16d", 0.5, 0.5, 0.5]], "relaxed_in": "r²SCAN", "starting_structure": "a calculated one from the Materials Project"}, "values": {"has_imaginary_modes": false, "highest_frequency_cm-1": 566, "optical_frequencies_at_gamma_cm-1": [81, 81, 86, 86, 101, 101, 101, 102, 102, 102, 109, 109, 109, 110, 110, 110, 113, 113, 114, 114, 114, 117, 117, 117, 124, 124, 124, 124, 124, 124, 133, 133, 133, 143, 148, 148, 148, 148, 153, 153, 153, 160, 162, 162, 162, 164, 164, 171, 171, 171, 173, 173, 173, 178, 178, 178, 182, 182, 182, 183, 183, 183, 194, 197, 197, 229, 229, 229, 230, 467, 467, 467, 494, 494, 494, 511, 511, 511, 523, 523, 566], "frequencies_at_zone_boundary_cm-1": {"L": [61, 61, 64, 64, 76, 76, 86, 86, 87, 91, 95, 95, 100, 101, 110, 110, 112, 112, 113, 113, 113, 117, 117, 117, 119, 119, 122, 125, 130, 131, 131, 134, 135, 135, 136, 136, 139, 139, 139, 142, 143, 143, 144, 146, 157, 157, 157, 160, 164, 165, 165, 167, 167, 175, 177, 179, 179, 179, 179, 181, 183, 184, 184, 188, 188, 192, 196, 196, 230, 230, 230, 230, 460, 487, 487, 496, 496, 501, 502, 502, 514, 514, 518, 547], "X": [64, 64, 68, 68, 74, 74, 79, 79, 87, 87, 96, 96, 102, 102, 104, 104, 107, 107, 116, 116, 121, 121, 124, 124, 127, 127, 127, 127, 128, 128, 130, 130, 133, 133, 136, 136, 136, 136, 137, 137, 142, 142, 143, 143, 157, 157, 158, 158, 161, 161, 164, 164, 169, 169, 174, 174, 181, 181, 184, 184, 188, 188, 190, 190, 191, 191, 192, 192, 228, 228, 228, 228, 476, 476, 494, 494, 496, 496, 506, 506, 514, 514, 529, 529]}, "dispersion_cm-1": {"(ζ, 0, 0)": {"ζ = 0": [0, 0, 0, 81, 81, 86, 86, 101, 101, 101, 102, 102, 102, 109, 109, 109, 110, 110, 110, 113, 113, 114, 114, 114, 117, 117, 117, 123, 123, 123, 124, 124, 124, 133, 133, 133, 143, 148, 148, 148, 148, 153, 153, 153, 160, 162, 162, 162, 165, 165, 171, 171, 171, 173, 173, 173, 178, 178, 178, 182, 182, 182, 183, 183, 183, 194, 197, 197, 229, 229, 229, 230, 467, 467, 467, 494, 494, 494, 511, 511, 511, 523, 523, 566], "ζ = 1/2*": [38, 38, 62, 76, 80, 81, 83, 88, 88, 90, 100, 100, 104, 104, 104, 108, 108, 110, 110, 114, 115, 115, 118, 119, 120, 120, 120, 127, 127, 128, 128, 132, 132, 134, 137, 137, 138, 141, 144, 144, 144, 148, 148, 148, 158, 158, 159, 161, 163, 164, 167, 171, 171, 172, 174, 174, 179, 181, 181, 182, 182, 182, 186, 186, 186, 193, 196, 196, 229, 229, 229, 230, 470, 470, 475, 501, 501, 504, 504, 504, 511, 513, 520, 554], "ζ = 1": [64, 64, 68, 68, 74, 74, 79, 79, 87, 87, 96, 96, 102, 102, 104, 104, 107, 107, 116, 116, 121, 121, 124, 124, 127, 127, 127, 127, 128, 128, 130, 130, 133, 133, 136, 136, 136, 136, 137, 137, 142, 142, 143, 143, 157, 157, 158, 158, 161, 161, 164, 164, 169, 169, 174, 174, 181, 181, 184, 184, 188, 188, 190, 190, 191, 191, 192, 192, 228, 228, 228, 228, 476, 476, 494, 494, 496, 496, 506, 506, 514, 514, 529, 529]}, "(ζ, ζ, 0)": {"ζ = 0": [0, 0, 0, 81, 81, 86, 86, 101, 101, 101, 102, 102, 102, 109, 109, 109, 110, 110, 110, 113, 113, 114, 114, 114, 117, 117, 117, 123, 123, 123, 124, 124, 124, 133, 133, 133, 143, 148, 148, 148, 148, 153, 153, 153, 160, 162, 162, 162, 165, 165, 171, 171, 171, 173, 173, 173, 178, 178, 178, 182, 182, 182, 183, 183, 183, 194, 197, 197, 229, 229, 229, 230, 467, 467, 467, 494, 494, 494, 511, 511, 511, 523, 523, 566], "ζ = 1/2*": [52, 53, 73, 76, 77, 78, 81, 81, 89, 91, 91, 97, 99, 103, 108, 108, 110, 110, 113, 115, 115, 117, 117, 120, 123, 123, 123, 126, 128, 129, 131, 132, 135, 136, 136, 136, 136, 139, 139, 142, 142, 144, 144, 149, 152, 156, 158, 159, 163, 165, 165, 169, 169, 173, 176, 177, 179, 180, 180, 182, 184, 184, 186, 187, 188, 192, 195, 196, 229, 229, 230, 230, 467, 474, 487, 494, 502, 504, 505, 506, 513, 514, 515, 547], "ζ = 1": [64, 64, 68, 68, 74, 74, 79, 79, 87, 87, 96, 96, 102, 102, 104, 104, 107, 107, 116, 116, 121, 121, 124, 124, 127, 127, 127, 127, 128, 128, 130, 130, 133, 133, 136, 136, 136, 136, 137, 137, 142, 142, 143, 143, 157, 157, 158, 158, 161, 161, 164, 164, 169, 169, 174, 174, 181, 181, 184, 184, 188, 188, 190, 190, 191, 191, 192, 192, 228, 228, 228, 228, 476, 476, 494, 494, 496, 496, 506, 506, 514, 514, 529, 529]}, "(ζ, ζ, ζ)": {"ζ = 0": [0, 0, 0, 81, 81, 86, 86, 101, 101, 101, 102, 102, 102, 109, 109, 109, 110, 110, 110, 113, 113, 114, 114, 114, 117, 117, 117, 123, 123, 123, 124, 124, 124, 133, 133, 133, 143, 148, 148, 148, 148, 153, 153, 153, 160, 162, 162, 162, 165, 165, 171, 171, 171, 173, 173, 173, 178, 178, 178, 182, 182, 182, 183, 183, 183, 194, 197, 197, 229, 229, 229, 230, 467, 467, 467, 494, 494, 494, 511, 511, 511, 523, 523, 566], "ζ = 1/4*": [34, 34, 55, 78, 78, 82, 82, 92, 92, 96, 100, 100, 100, 105, 106, 106, 110, 110, 112, 113, 115, 115, 117, 117, 118, 118, 123, 126, 127, 128, 128, 130, 130, 134, 134, 138, 141, 144, 144, 144, 145, 147, 147, 148, 159, 159, 159, 160, 165, 165, 167, 171, 171, 174, 177, 177, 178, 178, 179, 180, 181, 181, 182, 185, 185, 193, 197, 197, 230, 230, 230, 230, 464, 474, 474, 498, 498, 504, 507, 507, 507, 519, 519, 558], "ζ = 1/2": [61, 61, 64, 64, 76, 76, 86, 86, 87, 91, 95, 95, 100, 101, 110, 110, 112, 112, 113, 113, 113, 117, 117, 117, 119, 119, 122, 125, 130, 131, 131, 134, 135, 135, 136, 136, 139, 139, 139, 142, 143, 143, 144, 146, 157, 157, 157, 160, 164, 165, 165, 167, 167, 175, 177, 179, 179, 179, 179, 181, 183, 184, 184, 188, 188, 192, 196, 196, 230, 230, 230, 230, 460, 487, 487, 496, 496, 501, 502, 502, 514, 514, 518, 547]}}, "density_of_states": {"bin_width_cm-1": 40, "percent_of_modes": [0, 7, 21, 28, 24, 5, 0, 0, 0, 0, 0, 2, 10, 2, 0]}, "mean_frequency_cm-1": 192, "mean_frequency_by_element_cm-1": {"Hf": 124, "Zn": 160, "N": 493}, "debye_temperature_of_the_mean_frequency_K": 368, "widest_gap_cm-1": 230, "branch_groups": [{"branches": 68, "range_cm-1": [0, 197], "kinetic_energy_percent": {"Hf": 53, "Zn": 47}}, {"branches": 4, "range_cm-1": [228, 230], "kinetic_energy_percent": {"Zn": 99}}, {"branches": 12, "range_cm-1": [460, 566], "kinetic_energy_percent": {"N": 98}}], "zero_point_energy_meV_per_atom": 35.7, "vibrational_free_energy_meV_per_atom": {"50 K": 35, "100 K": 32, "200 K": 13, "298 K": -15, "600 K": -146, "1000 K": -377}, "vibrational_entropy_J_per_K_mol_atoms": {"50 K": 3.0, "100 K": 11.0, "200 K": 23.7, "298 K": 32.4, "600 K": 49.0, "1000 K": 61.5}, "isochoric_heat_capacity_J_per_K_mol_atoms": {"50 K": 7.2, "100 K": 15.4, "200 K": 20.9, "298 K": 22.8, "600 K": 24.3, "1000 K": 24.7}, "isochoric_specific_heat_at_298_K_J_per_g_K": 0.214, "mean_on_site_force_constant_N_per_m": {"Hf": 184, "Zn": 105, "N": 204}, "rms_displacement_along_one_axis_at_298_K_Å": {"Hf": 0.063, "Zn": 0.077, "N": 0.067}, "rms_displacement_along_one_axis_at_0_K_Å": {"Hf": 0.029, "Zn": 0.042, "N": 0.051}}, "ground_state": {"method": "r²SCAN", "program": "dft", "energy_above_hull_meV_per_atom": 0, "magnetic_order": "none"}, "notes_on_the_results": {"notes": ["The zone's boundary is listed only where a wave doubles the cell. The softest mode there has 87% of its kinetic energy on Hf and 12% on Zn, and moves the atoms mostly across the wavevector."]}, "run_times": {"this_property": ["r²SCAN single point, 26 runs: from 38 s (28 atoms, 6×6×6 k-mesh) to 12 min (56 atoms, 108 k-points) on 16 vCPUs, summing to 3.1 h.", "phonopy, phonon spectrum and thermal properties from given force constants (28 atoms): 3 s on 4 vCPUs (AMD EPYC).", "phonopy, phonon density of states from given force constants (28 atoms): 2 s on 4 vCPUs (AMD EPYC).", "phonopy, phonon dispersion from given force constants (28 atoms): 2 s on 4 vCPUs (AMD EPYC).", "Together these used 49 vCPU-hours."]}}